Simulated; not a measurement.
{"formula": "La2Co2SiC", "space_group": "Immm", "property": "magnetic moments under pressure", "method": {"name": "r²SCAN, from cells of slightly less and more volume with the shape and atoms relaxed, at 0 K", "program": "dft", "known_error": "In our tests of r²SCAN on three strongly magnetic metals, the net moment's fall with pressure was within 12% of the measured one in two of them, but three times too small in YFe₂, and in 29 crystals whose d ln m/d ln V was 1 or more, another meta-GGA found no magnetic order in half, and typically differed by a factor of two in the rest."}, "notes": ["The remaining notes are on the crystal's structure and ground state.", "r²SCAN puts the magnetic metals Cr, Fe and Co too low in energy beside many of their compounds, so one that has been made can seem unstable, most of all where that element is among its competing phases.", "r²SCAN can give a metal moments that are too large, or that the real one lacks, and can choose the wrong order."], "values": {"log_moment_slope_with_log_volume": 5.72, "hydrostatic_bulk_modulus_GPa": 95.4}, "structure": {"cell": {"a": 4.019, "b": 5.975, "c": 9.189}, "sites": [["La", "4i", 0, 0, 0.3102], ["Co", "4g", 0, 0.2035, 0], ["Si", "2b", 0, 0.5, 0.5], ["C", "2d", 0.5, 0, 0.5]], "relaxed_in": "r²SCAN", "starting_structure": "a guess, made by putting other elements into another crystal's structure, and relaxing or resizing it with learned potentials"}, "ground_state": {"method": "r²SCAN", "program": "dft", "energy_above_hull_meV_per_atom": 6, "magnetic_order": "antiferromagnetic"}, "notes_on_the_results": {"notes": ["With 2% less and more volume (steps of 0.02 in ln V), and the shape and atoms relaxed, in the same magnetic order, the pressure changes by +1.99 and −1.83 GPa, which is a bulk modulus of 95.4 GPa. Each 1% of volume changes a by 0.24%, b by 0.23% and c by 0.53%.", "The integral of the spin density's size, which is 0.30 μB per atom, changes by −12.17% when squeezed and by +10.71% when stretched, so d ln m/d ln V is 5.72."]}, "run_times": {"this_property": ["r²SCAN relaxation in a fixed cell, 7 runs (12 atoms, 384 k-points, spin-polarised): from 28 s (2 steps) to 61 s (4 steps) on 16 vCPUs (AMD EPYC), summing to 4.9 min."]}}